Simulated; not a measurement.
{"formula": "MgHg3Te4", "space_group": "P-43m", "property": "point defect", "of": {"defect": "Pm on Hg's site"}, "method": {"name": "r²SCAN+rVV10 supercell at one k-point, searched from several starting structures in PBEsol, corrected for its size, and set against HSE06's band edges, with the 4f electrons of Pm held in the core, as many as Pm³⁺ has", "program": "VASP 6.6.1, with our DFT code for the band edges and the permittivity, and pydefect 0.10.1 for the correction", "known_error": "This sort of defect wasn't checked systematically, but donors' levels deeper than 0.1 eV were 0.4 eV from measured ones on average, and anion vacancies' 0.6 eV; any level at which the 4f shell of Pm gains or loses an electron is missing, and so is any charge that needs one; formation energies were 0.5 eV off for Schottky and Frenkel pairs, nearly all in halides, and a like calculation of neutral oxygen vacancies was 0.8 eV off."}, "notes": ["Charges from +1 to −1 were calculated, in a supercell of 48 atoms whose images lie 11.3 Å apart. There, at one mean-value k-point, away from Γ, VASP relaxed eleven defect structures with PBEsol, and then, with r²SCAN+rVV10, the best at each charge that the defect held. A relaxation stops, often at its first step in the second functional, once it is predicted to gain under 4 meV more in the first or 8 meV in the second, and that gain is counted. One that runs out of steps may have up to 50 meV left. The size correction (after Kumagai and Oba) uses a static permittivity of 16.8, from our DFT code's perturbation theory with r²SCAN. That functional gives this crystal a direct gap of only 0.40 eV, so the permittivity is a rough one, from a coarse k-mesh that avoids the points of high symmetry.", "The 4f electrons of Pm are held in the core, so any band edge, level or trapping that they would bring is left out.", "Only the nearest neighbours are listed, so longer bonds may be left out.", "The remaining notes are on the crystal's structure and ground state.", "The ground state's two gaps alone don't show whether spin–orbit coupling has inverted the bands.", "With spin–orbit coupling a gap in r²SCAN+rVV10 is usually too narrow, unless the bands are inverted, so it needn't be nearer the real one than the gap without."], "caution": "Some of these results are doubtful; see the notes after them.", "values": {"host_band_gap_eV": 0.77, "stable_charges": [1, 0], "transition_levels": [{"charges": "+1/0", "above_valence_band_eV": 0.76, "below_conduction_band_eV": 0.0, "kind": "shallow donor"}], "formation_energy_with_fermi_level_at_valence_band_top_eV": {"+1": 0.69, "0": 1.46}, "formation_energy_with_fermi_level_in_mid_gap_eV": 1.08, "growth_for_these_energies": {"favours_the_defect": "most", "chemical_potentials_from_elements_at_0_K_eV": {"Pm": -3.85, "Hg": 0.0}, "in_equilibrium_with": ["the phases into which the crystal would decompose, in its place", "elemental Hg", "solid HgTe from the Materials Project", "solid Pm₂Te₃ (structure by analogy)"]}}, "structure": {"cell": {"a": 6.504}, "sites": [["Mg", "1a", 0, 0, 0], ["Hg", "3c", 0, 0.5, 0.5], ["Te", "4e", 0.2473, 0.2473, 0.2473]], "relaxed_in": "r²SCAN+rVV10", "starting_structure": "a calculated one, made by putting other elements into a structure from the Materials Project or the Crystallography Open Database and relaxing it with the learned potential PET-OMat"}, "ground_state": {"method": "r²SCAN+rVV10", "program": "our DFT code", "energy_above_hull_meV_per_atom": 13, "magnetic_order": "none"}, "notes_on_the_results": {"notes": ["Aligned by the mean electrostatic potential, HSE06's valence-band top lies 0.21 eV below r²SCAN+rVV10's, and its conduction-band bottom 0.19 eV above r²SCAN+rVV10's, whose gap is 0.36 eV with the supercell's settings. These values leave out spin–orbit coupling, which narrows the ground state's gap by 0.24 eV. Unless it is said below, a deep level stays put while those edges move, so its depth changes by that edge's shift.", "The level (+1/0) is shallow: no deeper state of its electron was found by a search that began in PBEsol, and a hydrogen-like model with a calculated band mass of 0.07 free-electron masses binds it by under 0.01 eV.", "At a charge of +1, it has 4 Te at 3.00 Å, where Hg had 4 Te at 2.83 Å.", "These energies put the crystal 13 meV per atom above its competing phases of other formulas, which is within the functional's error, so it is taken as level with them, which narrows the chemical potentials' range or fixes them.", "With the Fermi level at the valence-band top, the formation energy is 3.19 eV at a charge of −1. By these runs that charge is never stable, and in a larger cell the defect may not keep it.", "Another form of this crystal is 1 meV per atom lower, so this one may be unstable to a distortion that this supercell can't hold.", "The remaining notes are on the crystal's structure and ground state.", "In r²SCAN+rVV10, a gap as narrow as this crystal's is often half the real one, or less."]}, "run_times": {"this_property": ["Our DFT code, r²SCAN single point, 2 runs (8 atoms): 5 s (32 k-points) and 10 s (128 k-points) on 4 vCPUs (Intel Xeon 6975P-C).", "Our DFT code, r²SCAN single point with band energies, 3 runs (8 atoms, 5×5×5 k-mesh): from 7 s (bands at 4 k-points) to 26 s (bands at 36 k-points) on 4 vCPUs, summing to 45 s.", "Our DFT code, HSE06 single point with band energies (8 atoms, 54 k-points, bands at 1 k-point): 41 s on 16 vCPUs (AMD EPYC).", "Our DFT code, r²SCAN DFPT permittivity and Born charges with their ground state (8 atoms, 32 k-points): 5.0 min on 4 vCPUs (Intel Xeon 6975P-C).", "Our DFT code, r²SCAN DFPT Γ-point phonons with their ground state (8 atoms, 32 k-points): 13 min on 4 vCPUs (Intel Xeon 6975P-C).", "pydefect, finite-size charge corrections, 10 runs: 2 to 3 s each on 4 vCPUs (AMD EPYC), summing to 23 s.", "Its runs, timed or not, include those on the perfect crystal, and any on an element, but not those behind its hull of competing phases."]}}